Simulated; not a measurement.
{"formula": "K7O2I2Cl", "space_group": "I4/mmm", "property": "refractive index and optical absorption", "method": {"name": "r²SCAN+rVV10 by independent particles, moved to HSE06's gap, without excitons, local fields, phonons or spin–orbit coupling", "program": "dft", "known_error": "In our tests on 54 crystals with direct gaps over 1.2 eV, it missed the refractive index measured below the gap by 3% on average, while Abbe numbers were about a quarter too high, and absorption near the edge was often only half the measured."}, "notes": ["If p, d or f levels of I form a band edge, spin–orbit coupling mixes them, which can brighten a weak or forbidden transition, though not one that parity forbids, and can shrink the spread between polarisations.", "The onsets share the error of HSE06's gap. In our tests on 150 semiconductors to which it gave 1 to 4 eV, HSE06 missed the measured gap by 0.3 eV on average, and was up to about 1 eV too narrow in ionic ones.", "The remaining notes are on the crystal's structure and ground state.", "The gap in r²SCAN+rVV10 is typically 20 to 30% too narrow, by our tests."], "values": {"refractive_index_at_long_wavelengths": 1.67, "electronic_permittivity": 2.77, "refractive_index_at_589_nm": 1.71, "refractive_index_at_589_nm_by_polarisation": {"across c": 1.71, "along c": 1.72}, "birefringence_at_long_wavelengths": 0.01, "birefringence_at_589_nm": 0.009, "abbe_number": null, "onset_of_direct_absorption_at_1_per_μm_eV": 2.6, "onset_above_band_gap_eV": 0.14, "onset_of_direct_absorption_at_10_per_μm_eV": 5.23, "direct_absorption_at_589_nm_per_μm": 0, "efficiency_of_an_ideal_solar_cell_0.5_μm_thick_by_direct_absorption_percent": 10.0}, "structure": {"cell": {"a": 5.165, "c": 27.391}, "sites": [["K", "2a", 0, 0, 0], ["K", "4e", 0, 0, 0.1865], ["K", "8g", 0, 0.5, 0.0897], ["O", "4e", 0, 0, 0.0936], ["I", "4e", 0, 0, 0.3163], ["Cl", "2b", 0, 0, 0.5]], "relaxed_in": "r²SCAN+rVV10", "starting_structure": "a calculated one from the Alexandria database"}, "ground_state": {"method": "r²SCAN+rVV10", "program": "dft", "energy_above_hull_meV_per_atom": 22, "magnetic_order": "none"}, "notes_on_the_results": {"notes": ["Every transition is moved up by 0.86 eV, which makes the least direct gap 2.45 eV, as in HSE06. That is also its band gap.", "The transition across r²SCAN+rVV10's least direct gap, at Γ, is weak: its Kane energy 2|p|²/m is 0.41 eV, as a mean over polarisations (0.61 across c and 0.00 along c). That is summed over the 2 transitions within about 0.03 eV of the lowest. No transition at that point up to 3.0 eV higher has a mean Kane energy of 1 eV.", "Some polarisation reaches 1 per μm at 2.51 eV, and at 2.68 eV all of them do, a spread of 0.17 eV. By axis, it is first reached at 2.51 eV across c and 2.68 eV along c.", "Up to 9 eV, the mean ε₂, smoothed by 0.1 eV, has peaks of 0.61 at 5.2 eV and 4.7 at 7.8 eV.", "The mean index rises by 0.0634 from 656 to 486 nm, for an Abbe number of 11.3, which doesn't count, since the crystal absorbs at or near those wavelengths.", "Sunlight (AM1.5G) offers 6.8 mA/cm² above the band gap of 2.45 eV, of which a film 500 nm thick on a mirror, with no reflection at its front, absorbs 5.1. With only the radiative loss of a perfect absorber with that gap, a film's efficiency would be 10.0%."]}, "run_times": {"this_property": ["HSE06 single point with band energies (12 atoms, 25 k-points, bands at 4 k-points): 25 s on 16 vCPUs (Intel Xeon).", "r²SCAN+rVV10 single point with independent-particle optics (12 atoms, 49 k-points, 123 bands, k·p interpolation between the k-points): 45 s on 4 vCPUs (Intel Xeon).", "r²SCAN+rVV10 single point with independent-particle optics (12 atoms, 49 k-points, 1 k-point for the optics, 24 empty bands): 42 s on 4 vCPUs (Intel Xeon).", "Together these used 12 vCPU-minutes."]}}